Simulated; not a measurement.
{"material": "amorphous Sn₉Te₇₄S₁₇", "nominal_atomic_percent": {"S": 17.0, "Sn": 9.0, "Te": 74.0}, "how_its_cells_were_made": "A learned potential (a NEP) cooled 6 melts of about 100 atoms (starting temperature 1200 K) at 0.7 K/ps, under 0.3 GPa, and another, PET-MAD, annealed them. VASP, in r²SCAN+rVV10 without spin, then relaxed each glass's atoms and volume at 0 K. The melts were cooled under a load, which was chosen to bring six trial glasses near their measured densities. So fast a quench leaves more disorder than a real glass has, and the composition may really crystallise or unmix.", "cell": "Number 6 of 6. One cell's values scatter about the glass's.", "atoms_in_the_cell": {"S": 17, "Sn": 9, "Te": 74}, "structure": {"method": "A learned potential's quench, last relaxed in r²SCAN+rVV10 by our DFT code.", "cubic_cell_side_angstrom": 15.065, "positions_angstrom": {"S": [[12.34, 10.43, 7.59], [9.18, 7.89, 6.3], [14.69, 0.34, 11.44], [7.25, 1.18, 14.67], [11.92, 13.35, 4.34], [13.54, 4.14, 12.02], [2.04, 3.11, 5.95], [9.32, 11.75, 1.84], [11.44, 9.47, 3.47], [1.85, 12.98, 9.89], [7.29, 8.75, 3.08], [14.55, 2.53, 8.53], [9.85, 0.85, 6.18], [4.21, 10.1, 5.73], [2.71, 1.26, 9.08], [4.31, 3.29, 1.09], [9.31, 11.39, 5.73]], "Sn": [[13.36, 2.2, 10.62], [12.11, 11.08, 5.19], [5.76, 1.34, 1.55], [1.73, 3.63, 9.32], [8.51, 5.64, 5.4], [9.58, 13.77, 4.97], [9.18, 9.33, 4.34], [7.03, 10.6, 1.33], [0.64, 0.05, 9.19]], "Te": [[4.44, 2.92, 11.88], [11.17, 14.47, 14.12], [1.33, 3.9, 3.78], [6.79, 14.08, 13.56], [1.24, 12.04, 1.05], [5.77, 3.16, 7.5], [8.56, 5.04, 2.37], [4.36, 2.41, 5.25], [11.33, 8.8, 12.46], [5.32, 7.18, 0.54], [14.13, 8.7, 0.3], [8.2, 8.23, 12.39], [3.39, 9.69, 3.49], [14.28, 8.13, 3.78], [12.49, 6.82, 14.03], [6.78, 11.39, 11.73], [5.82, 12.37, 3.39], [1.51, 1.44, 2.47], [2.08, 8.01, 6.99], [7.31, 2.59, 11.21], [5.64, 6.12, 6.05], [8.37, 13.98, 2.38], [6.59, 14.14, 6.19], [11.59, 4.36, 7.87], [10.21, 10.45, 14.45], [11.81, 13.78, 10.43], [4.52, 5.7, 12.22], [3.56, 10.84, 15.03], [0.3, 9.35, 12.93], [10.37, 10.26, 8.92], [11.6, 6.76, 9.35], [2.15, 8.83, 10.01], [4.2, 14.03, 1.61], [5.38, 9.17, 12.64], [14.97, 6.35, 7.5], [2.69, 14.04, 5.72], [1.38, 3.05, 12.31], [14.87, 10.93, 4.56], [11.09, 4.84, 11.8], [5.0, 11.9, 9.57], [7.8, 4.27, 13.68], [6.24, 7.61, 8.3], [4.41, 14.68, 12.29], [7.26, 1.66, 3.83], [10.77, 1.32, 10.38], [14.6, 4.77, 0.62], [10.99, 6.34, 2.3], [5.07, 5.16, 2.47], [1.82, 7.37, 4.1], [6.74, 0.65, 8.59], [2.6, 8.27, 0.46], [11.59, 5.68, 4.97], [13.6, 13.85, 7.8], [12.15, 1.52, 6.0], [12.32, 3.2, 3.83], [12.43, 12.08, 14.9], [8.02, 5.46, 11.1], [8.39, 6.95, 15.0], [2.89, 11.68, 7.1], [1.71, 5.38, 13.74], [0.78, 13.62, 13.95], [6.9, 11.64, 7.59], [14.49, 7.56, 9.98], [3.99, 6.42, 9.53], [9.4, 12.85, 9.12], [13.91, 0.72, 2.15], [13.92, 11.62, 12.13], [8.87, 3.86, 7.66], [10.66, 0.52, 1.52], [10.38, 3.29, 14.21], [0.27, 11.18, 9.61], [2.83, 0.56, 14.48], [13.63, 2.31, 14.87], [15.03, 13.91, 5.22]]}}, "density": {"method": "The volume that VASP's r²SCAN+rVV10 gave after the learned potential's quench.", "known_error": "It was about 4% under the measured density in 32 chalcogenide glasses and films.", "g_per_cm3": 5.37}, "thermal_conductivity": {"method": "Calculated by the harmonic theory of Allen and Feldman, in r²SCAN+rVV10 without spin, by our plane-wave PAW DFT code. That relaxed the cell's atoms again at its volume, to 0.003 eV/Å, and found its force constants by perturbation theory, at 300 eV and Γ. They were interpolated to 4×4×4 wavevectors. The long-ranged forces of the Born charges are left out in this cell, and the levels there are smeared by 0.05 eV. A mode's diffusivity sums its couplings to the others by the heat flux, and we gave that sum's delta function a Gaussian's standard deviation of 0.29 meV, which is four spacings of the lower half of the modes. The modes have Bose–Einstein statistics, and the structure is frozen at every temperature. Anharmonicity, the long free paths of sound waves, any electrons' heat and a film's interfaces are left out.", "known_error": "It usually reads low, and it failed its check on changes. For about 35 chalcogenide glasses and films at room temperature, it gave a median of about 0.75 of the measured value, and 0.6 to 1.15 for eight in ten. Most bulk selenides read about 0.7, as did Ge₂Sb₂Te₅, the best-measured film, while one laboratory's films and two Te-rich glasses mostly read high. It followed the changes among bulk Ge–Ga–Se glasses, but among like tellurides it did worse than assuming none. Other temperatures are unchecked, and many such glasses soften or crystallise below 600 K.", "at_300_k_w_per_m_k": 0.138, "along_x_y_and_z_at_300_k_w_per_m_k": [0.139, 0.149, 0.126], "by_temperature_w_per_m_k": {"100 K": 0.13, "150 K": 0.135, "200 K": 0.137, "250 K": 0.138, "300 K": 0.138, "400 K": 0.139, "500 K": 0.139, "600 K": 0.139}, "notes_on_the_results": {"cautions": ["Its response to a field was very uneven, or off by over 10% by the program's estimate, so it was run again without the field."]}}, "run_times": ["r²SCAN+rVV10 relaxation, perturbation theory with a field and Allen–Feldman sums in our DFT code (100 atoms): 3,242 s on 16 vCPUs (AMD EPYC).", "r²SCAN+rVV10 relaxation, perturbation theory and Allen–Feldman sums in our DFT code (100 atoms): 2,833 s on 16 vCPUs (AMD EPYC)."]}